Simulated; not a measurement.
{"material": "amorphous SiO₂/largely crystalline HfO₂ with an oxide layer of 50% B and 50% Sc, at 10.9×10¹⁴ cations/cm²", "family": "thinner and thicker dipole layers between amorphous silica and largely crystalline hafnia", "design": {"dopant": "Sc", "codopant": "B", "share": 50, "cations": 12}, "added_cations_1e14_per_cm2": {"B": 5.44, "Sc": 5.44}, "method": "Learned potentials made this structure. NEP89 quenched the two films, and PET-MAD relaxed them, and then, with every mass set to 25 u, melted the middle of the stack at 5000 K, held it at 3200 K for 4.5 ps, cooled it to 1400 K in 9 ps and then to 100 K, and relaxed it. r²SCAN at 500 eV (PAW, Γ point, dipole correction) then relaxed it for up to 12 steps, towards 0.12 eV/Å. Atoms tagged 0 stayed where the potentials put them, and those tagged 2 moved as one body. The undoped stacks' and crystalline oxides' values were calculated beforehand in the DFT code, with the same PAW files. A threshold shift is the vacuum step of a blank, which is the same stack with a layer of HfO₂, less this stack's. The blank's layer has as many cations as this one. What HSE06 adds to the blank is taken from a blank with eight. No cell was tested for whether bonds still join the silica to the hafnia.", "check_against_measurements": "At this dose the method failed its check. With La, Al and Y, mean shifts from the blank were 0.37 V off, where predicting no shift gives 0.29, though the three came out in the measured order. From the stack with no layer, which wasn't the check's zero, they were 0.20 V off. The measured values were interpolated or scaled from other doses, and the other elements and quantities are unchecked at this one. No measured shift was compared for B. Measured with Sc alone, in other stacks: −0.05 V for a whole film of its oxide, with fixed charge taken out (Adachi et al., ECS Transactions 11(4), 157, 2007).", "limits": "There is no silicon channel, gate metal or fixed charge, and the layer was put at the interface by hand. The potentials have no explicit long-range electrostatics. PET-MAD's energies favour large dipoles more than r²SCAN's do, so it probably exaggerates differences between layers. The slab's free faces can set its gap. The melt's height is fixed by an assumed volume for each oxide, which the added thickness mostly repeats.", "note": "This is one small glass. Its step scatters from glass to glass by 0.6 to 1.2 V, depending on the layer, so only the mean of many is a prediction. A state's shares are as the DFT code divides it among the atoms, and another division would give other shares.", "zero_of_the_shifts": "The blank only adds HfO₂ to HfO₂, which should shift nothing, yet its vacuum step lies 0.41 ± 0.05 V from that of the stack with no layer, for an unknown cause. So the zero of these shifts is unsure by about that much, and those from the blank were mostly more negative than the measured ones. This layer's mean shift is negative from the blank and positive from the stack with no layer, so the calculation doesn't show which way it moves a threshold.", "threshold_shift_of_all_cells_V": {"mean": -0.246, "standard_error": 0.081, "cells": 127, "mean_from_the_stack_with_no_layer": 0.161}, "r2SCAN": {"vacuum_step_hafnia_less_silica_eV": -1.035, "slab_gap_eV": 4.421, "highest_filled_state_shares": {"Si": 0.0, "O": 0.93, "Hf": 0.02, "B": 0.02, "Sc": 0.02}, "lowest_empty_state_shares": {"Si": 0.0, "O": 0.4, "Hf": 0.59, "B": 0.0, "Sc": 0.01}, "threshold_shift_V": -0.878, "largest_force_left_eV_per_angstrom": 0.083, "dopants": {"B": {"effective_coordination_number": 2.96, "oxygen_bond_angstrom": 1.372, "share_of_its_oxygens_on_Si": 0.2, "share_of_its_oxygens_on_Hf": 0.33}, "Sc": {"effective_coordination_number": 4.03, "oxygen_bond_angstrom": 2.011, "share_of_its_oxygens_on_Si": 0.25, "share_of_its_oxygens_on_Hf": 0.5}}, "Si_O_Si_bridges": 44, "oxygens_on_one_Si": 8, "O_O_bonds": 0}, "structure_from_the_learned_potentials": {"cell_angstrom": [10.5, 10.5, 30.0], "elements": "Si O Si O O O O O O Si O O O O Si Si O Si O Si O O O O Si O Si Si O O Si O O Si Si Si O O O Si O Si O O O Si Si Si Si O O O O O O O O O O O Si Si O O Si O O Si O O O O O O O Hf Hf O O Hf O O O Hf O O Hf O Hf O O Hf O Hf O O Hf Hf O O Hf O O Hf O O O O Hf Hf Hf O O O O O Hf O Hf O O O O O O O O Hf Hf O O O Hf Hf Hf O O O O O O Hf Hf O O B O O O B Sc O O O O Sc O O Sc O O Sc B O B O O B Sc B O O Sc O", "tags": "000101000011010100011110011110011111011001010010000110010001110111100011112121111121212121212111112212112121222211122122222112111221221212221222111111111111111111111111111111", "positions_angstrom": [[9.522, 5.212, 6.584], [1.116, 10.161, 7.794], [8.882, 2.516, 6.577], [2.082, 9.286, 11.911], [2.77, 6.05, 5.752], [8.266, 2.513, 12.888], [8.828, 3.955, 5.8], [6.67, 3.954, 9.15], [2.35, 8.626, 5.87], [1.227, 9.735, 6.205], [1.055, 6.57, 12.397], [9.498, 5.411, 13.301], [7.623, 1.512, 6.31], [4.586, 8.349, 10.192], [9.323, 7.994, 6.524], [3.439, 4.385, 9.312], [2.025, 3.406, 5.489], [4.542, 7.228, 9.035], [2.175, 1.933, 7.54], [2.681, 0.242, 11.369], [8.81, 1.255, 10.638], [0.777, 1.981, 9.618], [1.887, 1.61, 11.831], [5.944, 7.46, 8.216], [6.15, 8.318, 6.836], [4.178, 0.549, 11.836], [8.313, 7.75, 14.64], [10.205, 8.009, 9.629], [2.686, 0.229, 9.733], [8.635, 5.38, 7.952], [1.447, 2.0, 6.082], [7.523, 9.492, 10.886], [6.512, 2.243, 11.04], [7.828, 7.949, 11.523], [0.562, 5.108, 12.957], [1.32, 2.856, 10.923], [1.71, 0.561, 5.362], [4.314, 3.068, 9.662], [6.437, 7.069, 11.466], [3.375, 7.465, 6.32], [9.518, 6.581, 5.742], [8.14, 2.565, 11.298], [7.717, 8.217, 6.416], [4.302, 5.733, 9.634], [3.365, 7.484, 7.945], [2.111, 4.739, 6.465], [1.974, 7.647, 11.613], [8.258, 4.146, 8.927], [6.875, 0.624, 7.476], [3.033, 4.495, 7.761], [9.944, 7.774, 8.03], [5.469, 0.564, 14.696], [0.464, 3.79, 11.948], [5.924, 9.937, 6.928], [8.842, 2.826, 8.175], [9.987, 9.6, 9.92], [4.935, 7.755, 5.865], [0.576, 4.932, 6.964], [10.242, 9.147, 5.835], [1.204, 7.602, 10.123], [8.564, 10.352, 9.902], [5.839, 2.66, 9.588], [5.98, 1.523, 8.469], [9.001, 7.327, 10.552], [4.94, 7.795, 11.7], [8.685, 3.892, 10.508], [3.489, 7.061, 11.964], [1.67, 0.915, 8.692], [10.326, 1.927, 6.205], [8.086, 10.448, 8.321], [2.194, 4.098, 10.283], [5.292, 8.841, 12.845], [1.45, 4.716, 14.225], [1.539, 8.951, 20.616], [1.442, 4.684, 24.634], [1.432, 10.382, 19.17], [8.447, 6.129, 23.104], [6.71, 1.007, 19.076], [8.437, 8.902, 20.702], [10.225, 7.856, 20.564], [8.585, 0.117, 17.213], [1.151, 5.684, 17.201], [6.69, 2.293, 22.628], [10.164, 2.569, 20.485], [1.436, 2.24, 24.571], [3.211, 0.995, 19.013], [3.191, 3.536, 24.21], [4.986, 3.644, 20.439], [6.692, 3.543, 24.214], [1.457, 6.415, 21.005], [4.945, 9.934, 24.63], [3.164, 2.501, 20.429], [10.189, 7.536, 22.613], [3.233, 7.731, 20.541], [8.511, 1.132, 20.89], [10.279, 1.169, 18.889], [8.479, 10.324, 19.199], [4.988, 10.407, 19.166], [6.695, 10.263, 22.817], [8.448, 9.941, 24.628], [6.746, 2.503, 20.477], [3.195, 5.007, 22.818], [3.001, 3.852, 18.81], [6.675, 7.73, 20.516], [10.192, 10.262, 22.807], [10.249, 6.465, 19.171], [3.19, 2.286, 22.622], [8.387, 3.679, 20.768], [4.945, 0.877, 23.108], [10.195, 8.79, 24.196], [1.443, 0.874, 23.095], [10.184, 2.29, 22.616], [1.417, 1.119, 20.882], [1.428, 3.64, 20.777], [8.404, 6.395, 20.931], [8.443, 2.248, 24.58], [4.945, 6.125, 23.107], [10.236, 9.04, 18.807], [3.197, 8.788, 24.2], [6.705, 7.541, 22.622], [3.199, 7.534, 22.618], [3.197, 10.259, 22.81], [4.939, 4.686, 24.638], [4.961, 8.948, 20.597], [4.899, 6.414, 20.986], [1.445, 7.493, 24.566], [4.936, 1.15, 20.918], [1.387, 5.108, 19.296], [8.479, 5.207, 19.221], [8.455, 7.497, 24.579], [6.694, 5.014, 22.825], [3.103, 6.352, 19.098], [8.443, 0.881, 23.102], [1.444, 6.12, 23.1], [4.731, 5.15, 19.098], [4.938, 2.243, 24.584], [6.534, 6.288, 19.082], [4.95, 7.494, 24.577], [8.444, 4.691, 24.635], [10.194, 5.008, 22.814], [6.798, 8.946, 18.732], [6.7, 8.791, 24.206], [10.191, 3.537, 24.206], [1.446, 9.934, 24.621], [8.741, 1.552, 15.017], [8.529, 2.659, 14.254], [7.253, 8.57, 15.569], [8.446, 6.377, 17.446], [4.688, 7.477, 17.283], [8.562, 5.152, 14.248], [10.251, 7.189, 17.142], [2.738, 8.568, 16.383], [6.583, 2.539, 16.609], [3.299, 8.954, 18.632], [5.303, 4.463, 17.282], [6.706, 7.502, 17.214], [0.787, 2.768, 16.389], [8.298, 8.227, 13.052], [5.756, 0.169, 12.719], [8.446, 3.901, 14.806], [10.134, 3.967, 18.975], [7.066, 0.728, 16.151], [3.614, 8.255, 17.414], [7.76, 6.173, 14.676], [2.395, 9.912, 16.272], [1.307, 10.396, 16.945], [5.152, 0.024, 16.961], [4.585, 0.254, 15.722], [1.852, 4.26, 16.048], [6.314, 3.548, 17.427], [7.06, 3.692, 18.647], [9.773, 7.812, 15.329], [10.222, 1.239, 16.631], [3.221, 0.23, 15.537]]}, "structure_after_r2SCAN": {"cell_angstrom": [10.5, 10.5, 30.0], "elements": "Si O Si O O O O O O Si O O O O Si Si O Si O Si O O O O Si O Si Si O O Si O O Si Si Si O O O Si O Si O O O Si Si Si Si O O O O O O O O O O O Si Si O O Si O O Si O O O O O O O Hf Hf O O Hf O O O Hf O O Hf O Hf O O Hf O Hf O O Hf Hf O O Hf O O Hf O O O O Hf Hf Hf O O O O O Hf O Hf O O O O O O O O Hf Hf O O O Hf Hf Hf O O O O O O Hf Hf O O B O O O B Sc O O O O Sc O O Sc O O Sc B O B O O B Sc B O O Sc O", "tags": "000101000011010100011110011110011111011001010010000110010001110111100011112121111121212121212111112212112121222211122122222112111221221212221222111111111111111111111111111111", "positions_angstrom": [[9.522, 5.212, 6.584], [1.116, 10.161, 7.794], [8.882, 2.516, 6.577], [2.086, 9.3, 11.91], [2.77, 6.05, 5.752], [8.211, 2.628, 12.86], [8.828, 3.955, 5.8], [6.67, 3.954, 9.15], [2.35, 8.626, 5.87], [1.227, 9.735, 6.205], [1.062, 6.576, 12.367], [9.648, 5.394, 13.44], [7.623, 1.512, 6.31], [4.572, 8.369, 10.168], [9.323, 7.994, 6.524], [3.432, 4.39, 9.314], [2.025, 3.406, 5.489], [4.542, 7.228, 9.035], [2.175, 1.933, 7.54], [2.691, 0.244, 11.353], [8.798, 1.259, 10.662], [0.77, 1.976, 9.615], [1.892, 1.606, 11.823], [5.944, 7.46, 8.216], [6.15, 8.318, 6.836], [4.204, 0.566, 11.739], [8.379, 7.832, 14.479], [10.206, 8.022, 9.619], [2.68, 0.217, 9.718], [8.635, 5.38, 7.952], [1.447, 2.0, 6.082], [7.471, 9.503, 10.808], [6.504, 2.228, 11.018], [7.793, 7.952, 11.419], [0.667, 5.09, 12.947], [1.318, 2.85, 10.92], [1.71, 0.561, 5.362], [4.307, 3.072, 9.65], [6.419, 7.055, 11.396], [3.375, 7.465, 6.32], [9.518, 6.581, 5.742], [8.126, 2.588, 11.285], [7.717, 8.217, 6.416], [4.295, 5.737, 9.636], [3.365, 7.484, 7.945], [2.111, 4.739, 6.465], [1.978, 7.664, 11.606], [8.258, 4.146, 8.927], [6.875, 0.624, 7.476], [3.033, 4.495, 7.761], [9.944, 7.774, 8.03], [5.552, 0.56, 14.45], [0.451, 3.781, 11.936], [5.924, 9.937, 6.928], [8.842, 2.826, 8.175], [9.981, 9.609, 9.933], [4.935, 7.755, 5.865], [0.576, 4.932, 6.964], [10.242, 9.147, 5.835], [1.204, 7.625, 10.115], [8.566, 10.368, 9.893], [5.828, 2.664, 9.577], [5.98, 1.523, 8.469], [8.966, 7.32, 10.466], [4.941, 7.808, 11.672], [8.692, 3.905, 10.496], [3.494, 7.082, 11.95], [1.67, 0.915, 8.692], [10.326, 1.927, 6.205], [8.086, 10.448, 8.321], [2.185, 4.097, 10.277], [5.346, 8.864, 12.775], [1.721, 4.687, 14.07], [1.61, 8.896, 20.302], [1.508, 4.633, 24.292], [1.512, 10.313, 18.85], [8.514, 6.078, 22.761], [6.782, 0.94, 18.701], [8.515, 8.835, 20.386], [10.303, 7.788, 20.238], [8.693, 0.043, 16.928], [1.24, 5.63, 16.909], [6.757, 2.242, 22.286], [10.233, 2.508, 20.149], [1.502, 2.189, 24.229], [3.283, 0.931, 18.683], [3.257, 3.485, 23.868], [5.044, 3.586, 20.058], [6.758, 3.492, 23.872], [1.52, 6.358, 20.674], [5.012, 9.884, 24.288], [3.238, 2.441, 20.073], [10.255, 7.485, 22.27], [3.3, 7.677, 20.213], [8.57, 1.078, 20.546], [10.364, 1.104, 18.574], [8.553, 10.247, 18.886], [5.061, 10.333, 18.836], [6.762, 10.212, 22.475], [8.514, 9.89, 24.286], [6.812, 2.442, 20.116], [3.262, 4.956, 22.476], [3.059, 3.791, 18.399], [6.75, 7.667, 20.182], [10.258, 10.211, 22.464], [10.324, 6.394, 18.854], [3.256, 2.235, 22.28], [8.439, 3.615, 20.423], [5.012, 0.826, 22.766], [10.262, 8.739, 23.854], [1.509, 0.823, 22.753], [10.25, 2.239, 22.274], [1.494, 1.061, 20.55], [1.517, 3.574, 20.426], [8.472, 6.329, 20.588], [8.51, 2.197, 24.238], [5.012, 6.074, 22.765], [10.319, 8.964, 18.484], [3.263, 8.737, 23.858], [6.772, 7.49, 22.279], [3.265, 7.483, 22.276], [3.264, 10.208, 22.468], [5.006, 4.636, 24.296], [5.024, 8.887, 20.27], [4.969, 6.351, 20.636], [1.511, 7.442, 24.224], [5.018, 1.1, 20.569], [1.447, 5.053, 18.972], [8.546, 5.145, 18.877], [8.521, 7.446, 24.236], [6.761, 4.963, 22.482], [3.157, 6.294, 18.782], [8.509, 0.83, 22.76], [1.511, 6.07, 22.757], [4.795, 5.118, 18.747], [5.004, 2.192, 24.242], [6.608, 6.224, 18.751], [5.017, 7.443, 24.234], [8.511, 4.64, 24.293], [10.26, 4.957, 22.472], [6.865, 8.874, 18.415], [6.767, 8.74, 23.864], [10.257, 3.486, 23.864], [1.512, 9.884, 24.279], [8.759, 1.606, 14.907], [8.485, 2.736, 14.22], [7.303, 8.659, 15.377], [8.541, 6.354, 17.143], [4.737, 7.4, 16.995], [8.596, 5.198, 14.261], [10.367, 7.168, 16.875], [2.814, 8.511, 16.056], [6.48, 2.446, 16.305], [3.339, 8.884, 18.311], [5.399, 4.506, 16.916], [6.752, 7.396, 16.889], [0.897, 2.727, 16.126], [8.344, 8.27, 12.899], [5.841, 0.188, 12.506], [8.367, 3.963, 14.807], [10.195, 3.901, 18.647], [7.1, 0.624, 15.97], [3.669, 8.192, 17.098], [7.784, 6.265, 14.552], [2.462, 9.852, 15.945], [1.386, 10.337, 16.627], [5.165, -0.084, 16.666], [4.638, 0.196, 15.418], [2.071, 4.159, 15.9], [6.34, 3.512, 17.075], [7.122, 3.634, 18.279], [9.85, 7.905, 15.118], [10.304, 1.213, 16.357], [3.283, 0.162, 15.192]]}, "run_times": ["melt and quench of 2 cells with the learned potential PET-MAD, 64 runs (174 atoms): 3,039 to 5,379 s each on 4 vCPUs (AMD EPYC).", "r²SCAN relaxation, 127 runs (174 atoms): 98 to 826 s each on 16 vCPUs (AMD EPYC, Intel Xeon).", "HSE06 single point, 4 runs (174 atoms): 584 to 919 s each on 16 vCPUs (AMD EPYC, Intel Xeon)."]}